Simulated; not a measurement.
{"formula": "Sn3Se4", "space_group": "R-3m", "property": "surface energy and work function", "of": {"face": "(0 1 -1 8)", "termination": "Sn, with Se at 0.11 Å beneath it as cut"}, "method": {"name": "r²SCAN+rVV10 on a slab", "program": "dft", "known_error": "In our r²SCAN tests, work functions were 0.2 eV too low on average and up to 0.7 (37 faces of 16 crystals), and five elements' mean surface energies within 21% of measurement; compounds' are untested."}, "notes": ["The surface stress is rough: in our test on one face of a metal, it went from 0.8 to 1.9 N/m with the mesh and the thickness.", "Layers, chains or molecules can stay where the learned potential left them, with forces under the limit, so the outer atoms' moves are unsure.", "The cut breaks 9.2 Sn–Se (2.75 to 3.05 Å) bonds per nm², for the two new faces together.", "The slab is bare and stoichiometric. A learned potential (PET-OMat) chose its cut and starting positions, from which r²SCAN+rVV10 relaxed it. A reconstruction may have been missed, and no other thickness was tried.", "The values leave out spin–orbit coupling."], "caution": "Some of these results are doubtful; see the notes after them.", "values": {"surface_energy_J_per_m2": 0.31, "work_function_eV": null, "tensile_surface_stress_averaged_over_directions_N_per_m": 0.2, "outer_atoms_move_out_from_slab_middle_A": {"Sn": -0.24}}, "structure": {"cell": {"a": 4.046, "c": 39.178}, "sites": [["Sn", "3a", 0, 0, 0], ["Sn", "6c", 0, 0, 0.2409], ["Se", "6c", 0, 0, 0.1295], ["Se", "6c", 0, 0, 0.3756]], "relaxed_in": "r²SCAN+rVV10", "starting_structure": "a calculated one from the Alexandria database", "slab": {"atoms": 28, "thickness_A": 11.4, "surface_cell": {"a": 4.05, "b": 16.06, "gamma": 90.0}}}, "ground_state": {"method": "r²SCAN+rVV10", "program": "dft", "energy_above_hull_meV_per_atom": 39, "magnetic_order": "none"}, "notes_on_the_results": {"notes": ["The crystal has next to no gap, but the slab has one of 0.40 eV, and its Fermi level is taken at the middle of that. So its levels are unreliable, and aren't given as values.", "Relaxing moves Se atoms by up to 1.2 Å, so the values are of a face that has rearranged, and may no longer end as it was cut.", "Another cut of this face gives 0.39 J/m²."]}, "run_times": {"this_property": ["The learned potential PET-OMat, first guess at the structure, which DFT may not use (7 atoms): 7 s on 4 vCPUs (AMD EPYC).", "The learned potential PET-OMat, screening and relaxations of candidate slabs, 3 runs (at most 112 atoms): from 53 s (1 face) to 2.2 min (14 faces) on 16 vCPUs, summing to 4.6 min.", "r²SCAN+rVV10 relaxation in a fixed cell (7 atoms, 81 k-points, cell with vacuum, 5 steps): 42 s on 4 vCPUs (AMD EPYC 7R43).", "r²SCAN+rVV10 relaxation in a fixed cell, 3 runs (cell with vacuum): from 1.9 min (35 atoms, 18 k-points, 9 steps) to 4.8 min (56 atoms, 18 k-points, 14 steps) on 16 vCPUs (AMD EPYC), summing to 8.9 min.", "r²SCAN+rVV10 single point, 2 runs (7 atoms): 13 s (196 k-points, cell with vacuum) and 29 s (980 k-points) on 4 vCPUs (Intel Xeon 6975P-C).", "r²SCAN+rVV10 single point, 6 runs: from 38 s (7 atoms, 1,092 k-points) to 1.8 min (56 atoms, 28 k-points, cell with vacuum) on 16 vCPUs (AMD EPYC), summing to 6.6 min.", "r²SCAN+rVV10 single point with band energies (28 atoms, 56 k-points, bands at 21 k-points, cell with vacuum): 70 s on 16 vCPUs (AMD EPYC).", "Together these used 5.8 vCPU-hours.", "These runs were for 4 cuts of its faces together."]}}